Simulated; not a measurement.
{"formula": "MgZn3S4", "space_group": "Pm", "property": "Seebeck coefficient against doping and temperature", "of": {"carriers": "electrons"}, "method": {"name": "Boltzmann equation at a constant relaxation time, on HSE06's bands with spin–orbit coupling, as our own script fitted them to its levels and r²SCAN's", "program": "The DFT code and BoltzTraP2 26.3.1", "known_error": "In our only tests with gaps over 1 eV in r²SCAN, on three oxides and TiCoSb, whose gaps reach 2.2 eV, it fell short of all 14 measured coefficients, typically by a third."}, "notes": ["BoltzTraP2 interpolated the bands from 175 k-points that symmetry leaves distinct, and misses further points near the edges by about 1 meV.", "Each mass is that of one parabolic band with as many electrons and the same conductivity or Seebeck coefficient.", "The values without an axis are for grains of all orientations side by side. In so low a symmetry the axes are the conductivity's principal ones, which are found anew at each doping and temperature.", "While one sign of carrier conducts, the coefficient depends on how the relaxation time changes with energy, and not on its length. The second set of values has scattering in proportion to the density of states, which in doped crystals missed measurements by more, nearly always falling short, and sometimes had the wrong sign.", "The highest power factor is sought among the dopings of 10¹⁷ to 10²¹ per cm³ that give the coefficient the carriers' own sign, and leave the Fermi level within 0.5 eV of the gap.", "Doping only moves the Fermi level in the static crystal's bands, which is crude at 10²¹ per cm³. Phonon drag and polarons are left out, and whether the crystal can be so doped or so heated isn't calculated.", "The remaining notes are on the crystal's structure and ground state.", "The gap in r²SCAN is typically 20 to 30% too narrow, by our tests."], "caution": "Some of these results are doubtful; see the notes after them.", "structure": {"cell": {"a": 6.308, "b": 3.856, "c": 6.694, "beta": 90.03}, "sites": [["Mg", "1a", 0, 0, 0], ["Zn", "1a", 0.4992, 0, 0.6632], ["Zn", "1b", 0.4993, 0.5, 0.17], ["Zn", "1b", 1, 0.5, 0.5004], ["S", "1a", 0.1276, 0, 0.6577], ["S", "1a", 0.6125, 0, 0.9988], ["S", "1b", 0.1301, 0.5, 0.1768], ["S", "1b", 0.6271, 0.5, 0.5006]], "relaxed_in": "r²SCAN", "starting_structure": "a calculated one from the Alexandria database"}, "values": {"net_doping_per_cm3": [1e+18, 1e+19, 1e+20, 1e+21], "seebeck_coefficient_microvolt_per_K": {"300 K": [-298, -124, -32, null], "600 K": [-388, -199, -64, null], "900 K": [-442, -249, -93, null]}, "seebeck_coefficient_with_scattering_by_density_of_states_microvolt_per_K": {"300 K": [-249, -88, -15, null], "600 K": [-337, -153, -32, null], "900 K": [-388, -198, -51, null]}, "seebeck_coefficient_by_axis_microvolt_per_K": {"best conducting": {"300 K": [-298, -124, -32, null], "600 K": [-388, -200, -64, null], "900 K": [-443, -250, -94, null]}, "second": {"300 K": [-298, -124, -32, null], "600 K": [-388, -199, -64, null], "900 K": [-442, -249, -93, null]}, "third": {"300 K": [-298, -124, -32, null], "600 K": [-388, -199, -63, null], "900 K": [-442, -249, -92, null]}}, "conductivity_over_relaxation_time_1e18_per_ohm_m_s": {"300 K": [0.13, 1.2, 10, null], "600 K": [0.12, 1.2, 10, null], "900 K": [0.12, 1.1, 10, null]}, "conductivity_over_relaxation_time_by_axis_1e18_per_ohm_m_s": {"best conducting": {"300 K": [0.13, 1.3, 11, null], "600 K": [0.12, 1.2, 11, null], "900 K": [0.12, 1.2, 10, null]}, "second": {"300 K": [0.13, 1.2, 10, null], "600 K": [0.12, 1.2, 10, null], "900 K": [0.12, 1.1, 10, null]}, "third": {"300 K": [0.12, 1.2, 10, null], "600 K": [0.12, 1.2, 10, null], "900 K": [0.11, 1.1, 9.8, null]}}, "fermi_level_above_the_conduction_band_bottom_eV": {"300 K": [-0.02, 0.07, 0.33, null], "600 K": [-0.1, 0.04, 0.32, null], "900 K": [-0.2, -0.01, 0.3, null]}, "conductivity_mass_in_electron_masses": {"300 K": [0.22, 0.23, 0.27, null], "600 K": [0.23, 0.24, 0.27, null], "900 K": [0.24, 0.25, 0.28, null]}, "seebeck_mass_in_electron_masses": {"300 K": [0.22, 0.22, 0.23, null], "600 K": [0.22, 0.22, 0.23, null], "900 K": [0.22, 0.23, 0.24, null]}, "highest_power_factor_over_relaxation_time_1e10_W_per_m_K2_s": {"300 K": 1.9, "600 K": 5.2, "900 K": 9.3}, "doping_at_that_power_factor_per_cm3": {"300 K": 9e+18, "600 K": 3e+19, "900 K": 5e+19}, "seebeck_coefficient_at_that_power_factor_microvolt_per_K": {"300 K": -129, "600 K": -134, "900 K": -136}, "gap_of_these_bands_eV": 3.56}, "ground_state": {"method": "r²SCAN", "program": "dft", "energy_above_hull_meV_per_atom": 19, "magnetic_order": "none"}, "notes_on_the_results": {"notes": ["The bands are r²SCAN's, corrected by a fit to HSE06's own levels at 49 k-points. Near the edges the fit misses a point that is left out of it by about 2 meV, on average.", "The bands have a gap of 3.56 eV, against a gap of 2.93 eV in r²SCAN with spin–orbit coupling.", "Within 0.3 eV of their bottom, the conduction bands have minima at Γ (one valley).", "A null Seebeck coefficient at one doping is where the Fermi level would lie over 0.5 eV beyond the gap, which wasn't calculated."]}, "run_times": {"this_property": ["r²SCAN+SOC single point with band energies, 4 runs (8 atoms, 54 k-points): from 8 s (bands at 15 k-points) to 15 s (bands at 78 k-points) on 16 vCPUs (AMD EPYC), summing to 51 s.", "Gaussian-process model of a hybrid's correction to the bands, 3 runs: 2 s each on 4 vCPUs (Intel Xeon), summing to 6 s.", "HSE06+SOC single point with band energies, 2 runs (8 atoms, 45 k-points, light settings): 58 s (bands at 15 k-points) and 59 s (bands at 19 k-points) on 16 vCPUs (AMD EPYC).", "BoltzTraP2, band interpolation and Boltzmann transport (8 atoms, 16 bands, 175 irreducible k-points): 6 s on 4 vCPUs (Intel Xeon).", "BoltzTraP2, band interpolation and search for valleys (8 atoms, 16 bands, 175 irreducible k-points): 3 s on 4 vCPUs (Intel Xeon).", "Together these used 46 vCPU-minutes."]}}